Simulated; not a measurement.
{"formula": "RbK3Ag2Bi2", "space_group": "Pm", "property": "effective masses", "method": {"name": "r²SCAN+rVV10 without spin–orbit coupling or phonons, as the bare bands' conductivity masses, averaged over each edge's carriers at 300 K", "program": "The DFT code and BoltzTraP2 26.3.1", "known_error": "Without spin–orbit coupling, masses in compounds of Tl, Pb, Bi, Po or At can be far off, and in our tests on two lead chalcogenides were about four times the measured ones or more."}, "notes": ["A carrier's mass is the harmonic mean over directions.", "The distance to the next band is the least at one k-point, among the states within 0.1 eV of the edge.", "Spin–orbit coupling on its heavy atoms can change the masses markedly.", "Coordinates of k are in the reciprocal axes of the conventional cell.", "The remaining notes are on the crystal's structure and ground state.", "The gap in r²SCAN+rVV10 is typically 20 to 30% too narrow, by our tests.", "With spin–orbit coupling a gap in r²SCAN+rVV10 is usually too narrow, so it needn't be nearer the real one than the gap without."], "structure": {"cell": {"a": 6.645, "b": 6.338, "c": 6.973, "beta": 103.54}, "sites": [["Rb", "1a", 0, 0, 0], ["K", "1a", 0.3536, 0, 0.6623], ["K", "1b", 0.065, 0.5, 0.3446], ["K", "1b", 0.7132, 0.5, 0.6816], ["Ag", "2c", 0.5366, 0.2503, 0.1728], ["Bi", "1a", 0.7977, 0, 0.4505], ["Bi", "1b", 0.2713, 0.5, 0.8982]], "relaxed_in": "r²SCAN+rVV10", "starting_structure": "a calculated one from the Open Quantum Materials Database"}, "values": {"electron_mass_mₑ": 0.24, "electron_masses_by_direction_mₑ": {"at 9° from [10−1]": 0.33, "across that direction": 0.21}, "electron_density_of_states_mass_mₑ": 0.23, "effective_density_of_conduction_states_at_300_K_per_cm3": 2.7e+18, "conduction_bottom_at": "Γ", "distance_to_the_next_conduction_band_eV": 0.17, "hole_mass_mₑ": 2.3, "hole_masses_by_direction_mₑ": {"normal to the ab plane": 1.9, "along b": 2.0, "along a": 3.1}, "hole_density_of_states_mass_mₑ": 2.8, "effective_density_of_valence_states_at_300_K_per_cm3": 1.2e+20, "valence_top_at": "zone-boundary point k = (0.5, 0, −0.5)", "distance_to_the_next_valence_band_eV": 0.17}, "ground_state": {"method": "r²SCAN+rVV10", "program": "dft", "energy_above_hull_meV_per_atom": 1, "magnetic_order": "none"}, "run_times": {"this_property": ["r²SCAN+rVV10 single point with band energies, 6 runs (8 atoms, 36 k-points): from 8 s (bands at 63 k-points) to 18 s (bands at 320 k-points) on 16 vCPUs, summing to 79 s.", "BoltzTraP2, band interpolation and Boltzmann transport (8 atoms, 6 bands, 728 irreducible k-points): 37 s on 4 vCPUs (AMD EPYC).", "Together these used 24 vCPU-minutes."]}}